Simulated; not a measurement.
{"formula": "PrNiSb2", "space_group": "P4/nmm", "property": "electric field gradients and quadrupole couplings", "method": {"name": "r²SCAN", "program": "our DFT code", "known_error": "In our tests on 74 crystals, 83 quadrupole couplings of various elements lay typically 10% from the measured ones, and within 25% four times in five, though small ones can be far off."}, "notes": ["The gradients are for atoms at rest. Vzz is the tensor's principal value of largest size. A coupling is the size of eQVzz/h, for the isotope's tabulated quadrupole moment Q (Stone, IAEA, INDC(NDS)-0833, 2021). A site's number counts its element's sites in the structure's order.", "Spin–orbit coupling is left out, which can move the gradients at and beside Sb. In our tests it moved some heavy elements' by next to nothing, and Bi's in Bi₂Se₃ by over half.", "The gradient at Ni is less sure than the known error says. In our repeats of gradients over 0.3 × 10²¹ V/m² that passed our other checks, our DFT code's and VASP's sizes differed by over a quarter at 17 of 48 sites of Ni and 12 of 44 of Ir, against 4% of all others.", "In our tests on five metals of lanthanides with 4f in the core, each relaxed in both codes, our DFT code's and VASP's gradients at atoms other than the lanthanide and Pt differed by up to a quarter, and small ones and their asymmetries by more.", "Any hyperfine field from the 4f moments of Pr is left out.", "The remaining notes are on the crystal's structure and ground state.", "Pr is calculated as trivalent, with its 4f electrons held in the core, so their moment and levels are left out. Its PAW file is pslibrary's, regenerated with an added f projector that was set by agreement with VASP.", "The ground state's values with spin–orbit coupling are our DFT code's without it, plus the changes that VASP finds in r²SCAN, since our DFT code can't add it with our PAW files that hold 4f electrons in the core."], "caution": "Some of these results are doubtful; see the notes after them.", "structure": {"origin_choice": 2, "cell": {"a": 4.397, "c": 9.921}, "sites": [["Pr", "2c", 0.25, 0.25, 0.2428], ["Ni", "2a", 0.75, 0.25, 0], ["Sb", "2b", 0.75, 0.25, 0.5], ["Sb", "2c", 0.25, 0.25, 0.8734]], "relaxed_in": "r²SCAN", "starting_structure": "a calculated one from the Materials Project"}, "values": {"sites": {"Pr": {"Vzz_1e21_V_per_m2": null}, "Ni": {"Vzz_1e21_V_per_m2": 0.63, "asymmetry": 0.0, "isotope": "61Ni", "quadrupole_coupling_size_MHz": 2.45, "highest_NQR_line_MHz": 1.23}, "Sb1": {"Vzz_1e21_V_per_m2": -37.2, "asymmetry": 0.0, "Vzz_axis": "along c", "isotope": "121Sb", "quadrupole_coupling_size_MHz": 488, "highest_NQR_line_MHz": 146}, "Sb2": {"Vzz_1e21_V_per_m2": 4.08, "asymmetry": 0.0, "Vzz_axis": "along c", "isotope": "121Sb", "quadrupole_coupling_size_MHz": 53.5, "highest_NQR_line_MHz": 16.1}}}, "ground_state": {"method": "r²SCAN", "program": "our DFT code", "energy_above_hull_meV_per_atom": 44, "magnetic_order_without_4f_moments": "none"}, "notes_on_the_results": {"notes": ["In 10²¹ V/m², Vzz comes out as −2.95 (asymmetry 0.00) at Pr. That isn't given as a value, since the 4f electrons are frozen as a round shell, which leaves out their own gradient.", "By Löwdin's projections, Sb1's p orbital along the axis of Vzz holds 1.39 electrons, and the two across it 1.01 each on average; Sb2's p orbital along the axis of Vzz holds 1.25 electrons, and the two across it 1.26 each on average. These counts move charge from anions to cations, so they compare only between sites with like neighbours, and to about 0.03 electron. In our tests such counts followed large changes of a gradient, but not always those of about 10%.", "At Ni, a coarser mesh of k-points may change the gradient by up to a quarter, or by 0.04 × 10²¹ V/m² where it is small."]}, "run_times": {"this_property": ["Our DFT code, r²SCAN single point with electric field gradients (8 atoms, 2,028 k-points): 16 s on 16 vCPUs (AMD EPYC).", "Our DFT code, r²SCAN single point with electric field gradients (8 atoms, 968 k-points): 41 s on 4 vCPUs (AMD EPYC).", "Our DFT code, r²SCAN single point (8 atoms, 486 k-points): 33 s on 4 vCPUs (AMD EPYC).", "Together these used 9.2 vCPU-minutes."]}}